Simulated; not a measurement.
{"material": "amorphous SiO₂/largely crystalline HfO₂ with an oxide layer of 75% Ca and 25% P", "family": "dipole layers between amorphous silica and largely crystalline hafnia", "design": {"dopant": "P", "codopant": "Ca", "share": 75}, "added_cations_1e14_per_cm2": {"Ca": 5.44, "P": 1.81}, "method": "Learned potentials made this structure. NEP89 quenched the two films, and PET-MAD relaxed them, and then, with every mass set to 25 u, melted the middle of the stack at 5000 K, held it at 3200 K for 4.5 ps, cooled it to 1400 K in 9 ps and then to 100 K, and relaxed it. r²SCAN at 500 eV (PAW, Γ point, dipole correction) then relaxed it for up to 12 steps, towards 0.12 eV/Å. Atoms tagged 0 stayed where the potentials put them, and those tagged 2 moved as one body. The undoped stacks' and crystalline oxides' values were calculated beforehand in the DFT code, with the same PAW files. A threshold shift is the vacuum step of a blank, which is the same stack with a layer of HfO₂, less this stack's. In trials with P alone, no chain of bonds joined the silica to the hafnia in 3 of 16 cells. The shift of such a cell is that of two separate faces with the oxide between them, and not of a bonded gate stack.", "check_against_measurements": "This method missed its check: for six elements, differences between mean shifts were 0.32 V off, where 0.25 was allowed and predicting no change gives 0.44. That supports a large change's direction, and not its size. The other quantities are unchecked. No measured shift was compared for Ca. No measured shift was compared for P.", "limits": "There is no silicon channel, gate metal or fixed charge, and the layer was put at the interface by hand. The potentials have no explicit long-range electrostatics. PET-MAD's energies favour large dipoles more than r²SCAN's do, so it probably exaggerates differences between layers. The slab's free faces can set its gap. The melt's height is fixed by an assumed volume for each oxide, which the added thickness mostly repeats.", "note": "This is one small glass. Its step scatters from glass to glass by 0.6 to 1.2 V, depending on the layer, so only the mean of many is a prediction. A state's shares are as the DFT code divides it among the atoms, and another division would give other shares.", "zero_of_the_shifts": "The blank only adds HfO₂ to HfO₂, which should shift nothing, yet its vacuum step lies 0.26 ± 0.05 V from that of the stack with no layer, for an unknown cause. So the zero of these shifts is unsure by about that much, and those from the blank were mostly more negative than the measured ones.", "threshold_shift_of_all_cells_V": {"mean": -0.69, "standard_error": 0.088, "cells": 128, "mean_from_the_stack_with_no_layer": -0.425}, "r2SCAN": {"vacuum_step_hafnia_less_silica_eV": -1.495, "slab_gap_eV": 4.041, "highest_filled_state_shares": {"O": 0.94, "Si": 0.04, "Hf": 0.0, "Ca": 0.01, "P": 0.0}, "lowest_empty_state_shares": {"O": 0.4, "Si": 0.0, "Hf": 0.57, "Ca": 0.02, "P": 0.0}, "threshold_shift_V": 0.078, "largest_force_left_eV_per_angstrom": 0.072, "dopants": {"Ca": {"effective_coordination_number": 4.77, "oxygen_bond_angstrom": 2.311, "share_of_its_oxygens_on_Si": 0.5, "share_of_its_oxygens_on_Hf": 0.42}, "P": {"effective_coordination_number": 3.95, "oxygen_bond_angstrom": 1.533, "share_of_its_oxygens_on_Si": 0.25, "share_of_its_oxygens_on_Hf": 0.5}}, "Si_O_Si_bridges": 44, "oxygens_on_one_Si": 9, "O_O_bonds": 0}, "structure_from_the_learned_potentials": {"cell_angstrom": [10.5, 10.5, 29.0], "elements": "O O O O O O Si O O O O O Si Si O O Si O O Si O O Si Si O O O Si O Si Si O O O O O Si O O O Si O O Si Si Si O Si Si Si Si Si O O Si Si O O O O O Si O O Si O O O O O O O Hf O Hf Hf O Hf Hf Hf O Hf O O O O O O O Hf Hf O Hf Hf O O O O Hf O O O Hf O O O O Hf O O O O O Hf O O O Hf Hf Hf O Hf O O O Hf Hf O O O O O O O O O O Hf Hf O O O Hf O Ca O P O O O Ca Ca O Ca O O Ca O Ca O P O O", "tags": "1101110100001111010000111111010101100110101000101111100111111001100000012111212122221221212121112122112121121112211121111222212211221222212111221111111111111111111", "positions_angstrom": [[3.588, 3.346, 12.223], [1.748, 9.048, 10.856], [5.738, 10.232, 6.19], [7.73, 6.626, 12.149], [2.267, 4.83, 13.903], [5.022, 2.199, 9.498], [6.43, 6.566, 7.418], [3.322, 7.025, 11.236], [1.25, 0.537, 7.303], [0.655, 1.933, 5.183], [3.642, 8.702, 6.628], [6.142, 5.999, 8.94], [6.801, 5.985, 13.281], [4.922, 6.592, 9.991], [10.057, 1.286, 9.018], [7.446, 9.313, 12.355], [0.728, 7.141, 7.819], [2.287, 1.979, 9.264], [9.621, 7.134, 5.273], [8.644, 1.46, 8.158], [10.139, 5.967, 7.577], [3.02, 0.403, 5.51], [4.892, 4.195, 11.717], [0.126, 1.386, 12.872], [8.374, 8.301, 10.144], [6.764, 0.91, 11.108], [0.777, 6.79, 11.807], [1.443, 5.853, 14.832], [0.461, 9.756, 5.078], [7.347, 8.0, 11.287], [0.999, 1.764, 8.34], [4.493, 5.076, 10.453], [2.16, 6.698, 7.167], [1.066, 7.212, 9.376], [6.265, 3.386, 11.344], [4.944, 6.432, 6.704], [1.363, 0.512, 5.687], [7.673, 2.386, 9.121], [1.867, 7.361, 14.223], [7.773, 0.113, 7.931], [3.743, 1.233, 9.386], [8.379, 9.39, 5.761], [8.473, 5.202, 16.612], [7.14, 9.61, 6.818], [4.124, 10.233, 6.568], [3.674, 7.267, 7.339], [9.137, 0.987, 12.165], [10.28, 2.947, 6.168], [1.861, 7.411, 10.761], [0.404, 7.312, 13.282], [2.478, 10.256, 11.703], [6.475, 2.234, 10.222], [0.795, 2.907, 12.858], [0.056, 8.493, 7.224], [9.87, 8.713, 5.771], [7.561, 0.444, 12.442], [0.055, 0.782, 14.33], [1.122, 0.665, 11.786], [5.442, 5.187, 12.902], [10.402, 6.066, 14.254], [3.112, 9.85, 13.087], [9.252, 5.818, 6.22], [8.962, 2.128, 6.706], [5.754, 7.665, 10.968], [2.367, 3.3, 13.344], [9.746, 4.379, 5.577], [3.961, 7.389, 8.934], [6.796, 8.162, 7.482], [7.65, 5.815, 6.626], [4.055, 0.388, 8.061], [0.745, 3.134, 7.483], [3.619, 0.36, 10.727], [5.228, 6.721, 22.392], [5.189, 7.048, 20.188], [5.407, 0.571, 18.531], [8.546, 5.89, 18.53], [5.227, 2.837, 23.866], [7.018, 8.504, 19.871], [3.477, 4.133, 23.496], [1.508, 0.387, 18.49], [1.728, 2.837, 23.868], [6.979, 9.384, 23.493], [10.478, 0.354, 22.107], [6.977, 2.883, 21.911], [8.602, 0.568, 16.447], [5.23, 8.089, 23.863], [5.227, 0.029, 23.918], [3.43, 7.483, 18.208], [3.476, 2.882, 21.911], [1.934, 5.979, 18.34], [3.478, 9.383, 23.493], [10.406, 9.635, 18.101], [6.975, 4.133, 23.496], [0.01, 2.973, 19.829], [5.301, 9.614, 20.126], [8.914, 4.223, 19.607], [3.478, 0.355, 22.104], [8.804, 9.5, 20.035], [8.726, 6.719, 22.394], [10.481, 8.134, 21.907], [1.63, 9.428, 19.997], [8.718, 1.712, 20.251], [10.478, 9.381, 23.494], [1.669, 1.717, 20.171], [3.479, 5.606, 22.106], [10.39, 6.787, 18.305], [5.322, 2.007, 20.022], [1.727, 6.719, 22.391], [1.312, 4.291, 19.226], [6.573, 3.652, 15.844], [3.52, 10.384, 18.602], [8.728, 8.088, 23.864], [8.727, 0.03, 23.922], [7.124, 3.098, 19.759], [4.863, 8.909, 15.252], [5.54, 6.768, 16.344], [10.479, 2.881, 21.914], [8.766, 0.429, 18.473], [10.46, 8.262, 19.769], [7.076, 1.618, 15.795], [1.938, 0.759, 16.672], [5.229, 1.47, 22.393], [3.479, 8.132, 21.909], [1.727, 5.279, 23.919], [5.227, 5.279, 23.92], [5.194, 6.229, 18.274], [1.728, 1.469, 22.395], [8.729, 2.838, 23.868], [7.098, 7.245, 18.327], [6.525, 4.771, 18.881], [8.724, 5.279, 23.922], [6.976, 5.605, 22.106], [1.747, 6.93, 20.224], [6.981, 8.134, 21.908], [1.727, 8.088, 23.862], [6.98, 0.357, 22.105], [1.729, 0.028, 23.921], [3.504, 8.628, 19.862], [10.477, 4.133, 23.497], [3.711, 4.912, 18.344], [6.993, 9.898, 18.332], [8.711, 6.968, 20.309], [8.73, 1.47, 22.396], [10.475, 5.605, 22.108], [3.534, 0.358, 15.173], [7.382, 8.51, 15.762], [6.024, 7.958, 15.477], [1.57, 5.555, 16.379], [7.209, 1.969, 18.126], [5.331, 1.003, 16.538], [9.958, 9.542, 10.892], [9.446, 9.449, 15.228], [2.68, 2.319, 14.538], [3.348, 3.264, 19.742], [7.78, 5.121, 14.225], [10.103, 8.659, 13.217], [0.609, 2.296, 15.827], [8.856, 3.091, 15.306], [3.97, 7.798, 13.25], [7.062, 0.971, 13.881], [7.934, 4.287, 15.523], [6.11, 7.258, 14.03], [10.399, 1.82, 18.196]]}, "structure_after_r2SCAN": {"cell_angstrom": [10.5, 10.5, 29.0], "elements": "O O O O O O Si O O O O O Si Si O O Si O O Si O O Si Si O O O Si O Si Si O O O O O Si O O O Si O O Si Si Si O Si Si Si Si Si O O Si Si O O O O O Si O O Si O O O O O O O Hf O Hf Hf O Hf Hf Hf O Hf O O O O O O O Hf Hf O Hf Hf O O O O Hf O O O Hf O O O O Hf O O O O O Hf O O O Hf Hf Hf O Hf O O O Hf Hf O O O O O O O O O O Hf Hf O O O Hf O Ca O P O O O Ca Ca O Ca O O Ca O Ca O P O O", "tags": "1101110100001111010000111111010101100110101000101111100111111001100000012111212122221221212121112122112121121112211121111222212211221222212111221111111111111111111", "positions_angstrom": [[3.681, 3.319, 12.306], [1.814, 8.946, 10.978], [5.738, 10.232, 6.19], [7.811, 6.574, 12.185], [2.384, 4.71, 14.073], [5.045, 2.146, 9.573], [6.43, 6.566, 7.418], [3.415, 6.953, 11.192], [1.25, 0.537, 7.303], [0.655, 1.933, 5.183], [3.642, 8.702, 6.628], [6.142, 5.999, 8.94], [6.931, 5.909, 13.341], [4.917, 6.572, 10.02], [10.06, 1.285, 9.009], [7.548, 9.262, 12.39], [0.728, 7.141, 7.819], [2.295, 1.961, 9.268], [9.621, 7.134, 5.273], [8.644, 1.46, 8.158], [10.139, 5.967, 7.577], [3.02, 0.403, 5.51], [4.978, 4.161, 11.772], [0.22, 1.34, 12.878], [8.428, 8.241, 10.167], [6.818, 0.874, 11.191], [0.907, 6.625, 11.824], [1.667, 5.868, 14.916], [0.461, 9.756, 5.078], [7.414, 7.941, 11.318], [0.999, 1.764, 8.34], [4.588, 5.021, 10.494], [2.16, 6.698, 7.167], [1.071, 7.229, 9.386], [6.339, 3.339, 11.394], [4.944, 6.432, 6.704], [1.363, 0.512, 5.687], [7.681, 2.355, 9.153], [2.097, 7.296, 14.139], [7.773, 0.113, 7.931], [3.751, 1.208, 9.396], [8.379, 9.39, 5.761], [8.638, 5.214, 16.688], [7.14, 9.61, 6.818], [4.124, 10.233, 6.568], [3.674, 7.267, 7.339], [9.233, 0.947, 12.156], [10.28, 2.947, 6.168], [1.925, 7.327, 10.758], [0.588, 7.221, 13.292], [2.562, 10.194, 11.747], [6.51, 2.179, 10.275], [0.908, 2.849, 12.895], [0.056, 8.493, 7.224], [9.87, 8.713, 5.771], [7.672, 0.4, 12.487], [0.12, 0.697, 14.317], [1.209, 0.603, 11.807], [5.557, 5.138, 12.961], [10.604, 6.068, 14.382], [3.273, 9.832, 13.105], [9.252, 5.818, 6.22], [8.962, 2.128, 6.706], [5.809, 7.622, 11.013], [2.466, 3.219, 13.43], [9.746, 4.379, 5.577], [3.961, 7.389, 8.934], [6.796, 8.162, 7.482], [7.65, 5.815, 6.626], [4.055, 0.388, 8.061], [0.745, 3.134, 7.483], [3.636, 0.279, 10.696], [5.529, 6.731, 22.521], [5.493, 7.049, 20.325], [5.712, 0.557, 18.653], [8.832, 5.876, 18.63], [5.528, 2.847, 23.994], [7.314, 8.483, 19.992], [3.779, 4.143, 23.624], [1.795, 0.355, 18.6], [2.029, 2.848, 23.997], [7.28, 9.394, 23.622], [10.779, 0.364, 22.236], [7.279, 2.893, 22.04], [8.898, 0.543, 16.548], [5.532, 8.099, 23.992], [5.529, 0.039, 24.046], [3.735, 7.492, 18.361], [3.777, 2.892, 22.04], [2.229, 5.989, 18.46], [3.779, 9.393, 23.622], [10.68, 9.608, 18.271], [7.277, 4.143, 23.624], [0.317, 2.959, 19.944], [5.606, 9.617, 20.246], [9.216, 4.19, 19.654], [3.779, 0.365, 22.232], [9.089, 9.494, 20.186], [9.027, 6.729, 22.522], [10.782, 8.144, 22.036], [1.92, 9.424, 20.128], [9.024, 1.703, 20.37], [10.779, 9.391, 23.623], [1.968, 1.718, 20.302], [3.78, 5.616, 22.235], [10.662, 6.767, 18.435], [5.627, 1.998, 20.155], [2.029, 6.729, 22.52], [1.596, 4.285, 19.315], [6.778, 3.601, 15.942], [3.812, 10.41, 18.746], [9.03, 8.098, 23.993], [9.029, 0.04, 24.051], [7.424, 3.083, 19.874], [4.953, 8.804, 15.276], [5.75, 6.746, 16.466], [10.78, 2.891, 22.042], [9.063, 0.402, 18.599], [10.746, 8.246, 19.899], [7.339, 1.571, 15.9], [2.14, 0.579, 16.739], [5.53, 1.48, 22.522], [3.78, 8.142, 22.038], [2.029, 5.289, 24.047], [5.529, 5.289, 24.049], [5.476, 6.222, 18.415], [2.029, 1.479, 22.524], [9.03, 2.848, 23.997], [7.385, 7.231, 18.432], [6.794, 4.76, 19.046], [9.025, 5.289, 24.05], [7.278, 5.615, 22.234], [2.034, 6.925, 20.349], [7.283, 8.144, 22.037], [2.029, 8.098, 23.991], [7.282, 0.367, 22.234], [2.03, 0.039, 24.05], [3.801, 8.647, 19.999], [10.778, 4.143, 23.626], [3.99, 4.91, 18.464], [7.298, 9.874, 18.455], [8.992, 6.947, 20.427], [9.031, 1.481, 22.525], [10.777, 5.616, 22.236], [3.752, 0.296, 15.238], [7.471, 8.55, 15.8], [6.147, 7.909, 15.537], [1.89, 5.75, 16.474], [7.487, 1.944, 18.239], [5.616, 0.918, 16.64], [10.033, 9.458, 10.924], [9.494, 9.382, 15.155], [2.765, 2.184, 14.582], [3.648, 3.256, 19.866], [7.936, 5.062, 14.284], [10.262, 8.554, 13.195], [0.729, 2.07, 15.905], [9.071, 3.09, 15.411], [4.196, 7.809, 13.174], [7.274, 0.896, 13.977], [8.122, 4.269, 15.613], [6.263, 7.173, 14.12], [10.709, 1.797, 18.308]]}, "run_times": ["melt and quench of 2 cells with the learned potential PET-MAD, 64 runs (163 atoms): 2,156 to 5,299 s each on 4 vCPUs (AMD EPYC, Intel Xeon).", "r²SCAN relaxation, 128 runs (163 atoms): 114 to 1,486 s each on 16 vCPUs (AMD EPYC, Intel Xeon).", "HSE06 single point, 4 runs (163 atoms): 415 to 686 s each on 16 vCPUs (AMD EPYC, Intel Xeon)."]}